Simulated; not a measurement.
{"series": "The ions of MoHₙCl, in the gas", "what_changes": "the number of H ligands, n", "about": "These values are gathered from the members' own records, and the series may have further members that aren't given here. A pair of members is compared in the methods that have both. The methods disagree on it if two put it in opposite orders, each by more than any stated margin, and it's otherwise too close to tell if one is within that margin. Signs are counted likewise. A percentage is null where the mean size is within the margin. Agreement between methods doesn't show that they're right.", "quantities": [{"quantity": "the vertical ionisation energy, in eV", "methods_and_checks": ["Single points in PySCF, in a triple-zeta basis with diffuse functions (quadruple zeta for CCSD(T)), on ωB97X-D3(BJ) structures, with a shared spin–orbit shift and, unless the value is vertical, zero-point energy. A member may never have been made. The check that follows covers only the members that are marked as within it. On 24 measured vertical ionisation energies of transition metals' compounds (d⁰ and d¹⁰ halides and oxides, metallocenes and two carbonyls), ωB97M-V is off by a mean of 0.22 eV (2.3%), which passes the limit of 5% that was set beforehand, as do its trends."], "members": [{"member": "MoCl", "ωB97M-V": 8.03, "PBE0-D3(BJ)": 8.19, "r²SCAN-D4": 8.35, "B2GP-PLYP-D3(BJ)": 8.07, "CCSD(T)": 8.17}, {"member": "MoHCl", "ωB97M-V": 8.57, "PBE0-D3(BJ)": 8.66, "r²SCAN-D4": 8.73, "B2GP-PLYP-D3(BJ)": 8.61, "CCSD(T)": 8.67}, {"member": "MoH2Cl", "ωB97M-V": 8.97, "PBE0-D3(BJ)": 8.97, "r²SCAN-D4": 8.91, "B2GP-PLYP-D3(BJ)": 8.91, "CCSD(T)": 8.92}], "agreement": {"margin": 0.05, "all methods": {"on_each_member's_sign": {"agree": 3, "disagree": 0}, "on_each_pair's_order": {"agree": 3, "disagree": 0}}, "PBE0-D3(BJ) against ωB97M-V": {"on_each_member's_sign": {"agree": 3, "disagree": 0}, "on_each_pair's_order": {"agree": 3, "disagree": 0}, "mean_difference": 0.0833, "mean_absolute_difference_as_percent_of_the_mean_size": 1.0, "mean_absolute_difference_in_changes_between_members_as_percent_of_their_mean_size": 17.0}, "r²SCAN-D4 against ωB97M-V": {"on_each_member's_sign": {"agree": 3, "disagree": 0}, "on_each_pair's_order": {"agree": 3, "disagree": 0}, "mean_difference": 0.14, "mean_absolute_difference_as_percent_of_the_mean_size": 2.1, "mean_absolute_difference_in_changes_between_members_as_percent_of_their_mean_size": 40.4}, "B2GP-PLYP-D3(BJ) against ωB97M-V": {"on_each_member's_sign": {"agree": 3, "disagree": 0}, "on_each_pair's_order": {"agree": 3, "disagree": 0}, "mean_difference": 0.00667, "mean_absolute_difference_as_percent_of_the_mean_size": 0.5, "mean_absolute_difference_in_changes_between_members_as_percent_of_their_mean_size": 10.6}, "CCSD(T) against ωB97M-V": {"on_each_member's_sign": {"agree": 3, "disagree": 0}, "on_each_pair's_order": {"agree": 3, "disagree": 0}, "mean_difference": 0.0633, "mean_absolute_difference_as_percent_of_the_mean_size": 1.1, "mean_absolute_difference_in_changes_between_members_as_percent_of_their_mean_size": 20.2}}}, {"quantity": "the adiabatic ionisation energy, in eV", "methods_and_checks": ["Single points in PySCF, in a triple-zeta basis with diffuse functions (quadruple zeta for CCSD(T)), on ωB97X-D3(BJ) structures, with a shared spin–orbit shift and, unless the value is vertical, zero-point energy. A member may never have been made. Each ion has the lowest form that any start reached. Other isomers weren't searched for, and may lie lower. The check that follows covers only the members that are marked as within it. On 23 measured adiabatic ionisation energies of transition metals' compounds (small oxides, carbonyls, Cp compounds and three monofluorides), ωB97M-V is off by a mean of 0.22 eV (2.9%), which passes the limit of 5% that was set beforehand, as do its trends."], "members": [{"member": "MoCl", "ωB97M-V": 7.99, "PBE0-D3(BJ)": 8.14, "r²SCAN-D4": 8.31, "B2GP-PLYP-D3(BJ)": 8.03, "CCSD(T)": 8.14}, {"member": "MoHCl", "note": "MoHCl⁺ has 1 stretched or broken Mo–H bond (3.12 Å) and 1 new Cl–H contact at a bonding distance (1.29 Å). So this value isn't comparable with an intact ion's.", "ωB97M-V": 8.05, "PBE0-D3(BJ)": 8.11, "r²SCAN-D4": 8.33, "B2GP-PLYP-D3(BJ)": 8.09, "CCSD(T)": 8.09}, {"member": "MoH2Cl", "note": "MoH2Cl⁺ has 1 new H–H contact at a bonding distance (0.78 Å). So this value isn't comparable with an intact ion's.", "ωB97M-V": 8.04, "PBE0-D3(BJ)": 8.05, "r²SCAN-D4": 8.21, "B2GP-PLYP-D3(BJ)": 7.99, "CCSD(T)": 8.05}], "agreement": {"margin": 0.05, "all methods": {"on_each_member's_sign": {"agree": 3, "disagree": 0}, "on_each_pair's_order": {"agree": 0, "disagree": 0, "too_close_to_tell": 3}}, "PBE0-D3(BJ) against ωB97M-V": {"on_each_member's_sign": {"agree": 3, "disagree": 0}, "on_each_pair's_order": {"agree": 0, "disagree": 0, "too_close_to_tell": 3}, "mean_difference": 0.0733, "mean_absolute_difference_as_percent_of_the_mean_size": 0.9, "mean_absolute_difference_in_changes_between_members_as_percent_of_their_mean_size": null}, "r²SCAN-D4 against ωB97M-V": {"on_each_member's_sign": {"agree": 3, "disagree": 0}, "on_each_pair's_order": {"agree": 0, "disagree": 0, "too_close_to_tell": 3}, "mean_difference": 0.257, "mean_absolute_difference_as_percent_of_the_mean_size": 3.2, "mean_absolute_difference_in_changes_between_members_as_percent_of_their_mean_size": null}, "B2GP-PLYP-D3(BJ) against ωB97M-V": {"on_each_member's_sign": {"agree": 3, "disagree": 0}, "on_each_pair's_order": {"agree": 1, "disagree": 0, "too_close_to_tell": 2}, "mean_difference": 0.01, "mean_absolute_difference_as_percent_of_the_mean_size": 0.5, "mean_absolute_difference_in_changes_between_members_as_percent_of_their_mean_size": null}, "CCSD(T) against ωB97M-V": {"on_each_member's_sign": {"agree": 3, "disagree": 0}, "on_each_pair's_order": {"agree": 0, "disagree": 0, "too_close_to_tell": 3}, "mean_difference": 0.0667, "mean_absolute_difference_as_percent_of_the_mean_size": 0.8, "mean_absolute_difference_in_changes_between_members_as_percent_of_their_mean_size": null}}}, {"quantity": "the adiabatic electron affinity, in eV", "methods_and_checks": ["Single points in PySCF, in a triple-zeta basis with diffuse functions (quadruple zeta for CCSD(T)), on ωB97X-D3(BJ) structures, with a shared spin–orbit shift and, unless the value is vertical, zero-point energy. A member may never have been made. Each ion has the lowest form that any start reached. Other isomers weren't searched for, and may lie lower. The check that follows covers only the members that are marked as within it. On 36 measured adiabatic electron affinities of transition metals' compounds (mostly oxides and carbonyls, with only two halides), ωB97M-V is off by a mean of 0.20 eV (9.8%), which passes the limit of 12% that was set beforehand, as do its trends."], "members": [{"member": "MoCl", "note": "The quintet of MoCl⁻ lies too close to its septet to be sure of its spin.", "ωB97M-V": 1.12, "PBE0-D3(BJ)": 1.14, "r²SCAN-D4": 1.17, "B2GP-PLYP-D3(BJ)": 1.08, "CCSD(T)": 1.23}, {"member": "MoHCl", "ωB97M-V": 1.75, "PBE0-D3(BJ)": 1.77, "r²SCAN-D4": 1.75, "B2GP-PLYP-D3(BJ)": 1.74, "CCSD(T)": 1.86}, {"member": "MoH2Cl", "ωB97M-V": 1.96, "PBE0-D3(BJ)": 1.93, "r²SCAN-D4": 1.88, "B2GP-PLYP-D3(BJ)": 1.9, "CCSD(T)": 2.03}], "agreement": {"margin": 0.05, "all methods": {"on_each_member's_sign": {"agree": 3, "disagree": 0}, "on_each_pair's_order": {"agree": 3, "disagree": 0}}, "PBE0-D3(BJ) against ωB97M-V": {"on_each_member's_sign": {"agree": 3, "disagree": 0}, "on_each_pair's_order": {"agree": 3, "disagree": 0}, "mean_difference": 0.00333, "mean_absolute_difference_as_percent_of_the_mean_size": 1.4, "mean_absolute_difference_in_changes_between_members_as_percent_of_their_mean_size": 6.0}, "r²SCAN-D4 against ωB97M-V": {"on_each_member's_sign": {"agree": 3, "disagree": 0}, "on_each_pair's_order": {"agree": 3, "disagree": 0}, "mean_difference": -0.01, "mean_absolute_difference_as_percent_of_the_mean_size": 2.7, "mean_absolute_difference_in_changes_between_members_as_percent_of_their_mean_size": 15.5}, "B2GP-PLYP-D3(BJ) against ωB97M-V": {"on_each_member's_sign": {"agree": 3, "disagree": 0}, "on_each_pair's_order": {"agree": 3, "disagree": 0}, "mean_difference": -0.0367, "mean_absolute_difference_as_percent_of_the_mean_size": 2.3, "mean_absolute_difference_in_changes_between_members_as_percent_of_their_mean_size": 6.0}, "CCSD(T) against ωB97M-V": {"on_each_member's_sign": {"agree": 3, "disagree": 0}, "on_each_pair's_order": {"agree": 3, "disagree": 0}, "mean_difference": 0.0967, "mean_absolute_difference_as_percent_of_the_mean_size": 6.0, "mean_absolute_difference_in_changes_between_members_as_percent_of_their_mean_size": 4.8}}}, {"quantity": "the peak of the total cross section for ionisation by electrons, in Å²", "methods_and_checks": ["The binary-encounter-Bethe (BEB) model, on PySCF's Hartree–Fock orbitals with its threshold moved to DFT's ionisation energy, or on G₀W₀'s levels from ωB97X-D3(BJ). Both have core potentials beyond Ne. On 1 measured peak cross section of a transition metal's compound, BEB on Hartree–Fock's levels is off by 0.30 Å² (2.0%), but that is too few to judge."], "members": [{"member": "MoCl", "BEB on Hartree–Fock's levels": 9.2, "BEB on G₀W₀'s levels": 10.6}, {"member": "MoHCl", "BEB on Hartree–Fock's levels": 9.05, "BEB on G₀W₀'s levels": 10.4}, {"member": "MoH2Cl", "BEB on Hartree–Fock's levels": 8.99, "BEB on G₀W₀'s levels": 10.3}], "agreement": {"BEB on G₀W₀'s levels against BEB on Hartree–Fock's levels": {"on_each_member's_sign": {"agree": 3, "disagree": 0}, "on_each_pair's_order": {"agree": 3, "disagree": 0}, "mean_difference": 1.35, "mean_absolute_difference_as_percent_of_the_mean_size": 14.9, "mean_absolute_difference_in_changes_between_members_as_percent_of_their_mean_size": 42.9}}}, {"quantity": "the mean static electronic polarisability, in Å³", "methods_and_checks": ["ωB97M-V without its VV10 term, in PySCF, with all electrons in x2c-TZVPPall and diffuse functions. The polarisability is the electronic part alone, from the dipole in small static fields. The check that follows covers only the members that are marked as within it. On 16 measured polarisabilities (of hydrides, halides, three metallocenes and OsO4), ωB97M-V is off by a mean of 0.31 Å³ (3.6%), which passes the limit of 6% that was set beforehand, as do its trends."], "members": [{"member": "MoCl", "ωB97M-V": 10.2}, {"member": "MoHCl", "ωB97M-V": 9.4}, {"member": "MoH2Cl", "ωB97M-V": 9.13}]}]}